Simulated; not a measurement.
{"formula": "Fe2IrGe", "space_group": "F-43m", "property": "magnetocrystalline anisotropy and orbital moments", "method": {"name": "r²SCAN with spin–orbit coupling, by second variation with a local stand-in for r²SCAN's exchange–correlation kernel in the spins' response", "program": "dft", "known_error": "We haven't tested its orbital moments against measurements."}, "notes": ["Orbital moments are means over a site's atoms, within atomic spheres, in second variation, and positive where parallel to the atom's spin.", "The finest k-mesh has 729 points, with 42 empty bands and a smearing of 0.1 eV.", "An element's sites are numbered as they come in the structure.", "The remaining notes are on the crystal's structure and ground state.", "r²SCAN puts the magnetic metals Cr, Fe and Co too low in energy beside many of their compounds, so one that has been made can seem unstable, most of all where that element is among its competing phases.", "r²SCAN can give a metal moments that are too large, or that the real one lacks, and can choose the wrong order."], "values": {"anisotropy_constant_MJ_per_m3": null, "spin_magnetisation_T": 1.27, "orbital_moments_μB": {"spins along a": {"Fe1": 0.018, "Fe2": 0.061, "Ir": 0.022}}}, "structure": {"cell": {"a": 5.914}, "sites": [["Fe", "4a", 0, 0, 0], ["Fe", "4c", 0.25, 0.25, 0.25], ["Ir", "4b", 0.5, 0.5, 0.5], ["Ge", "4d", 0.75, 0.75, 0.75]], "relaxed_in": "r²SCAN", "starting_structure": "a calculated one from the Open Quantum Materials Database"}, "ground_state": {"method": "r²SCAN", "program": "dft", "energy_above_hull_meV_per_atom": 63, "magnetic_order": "ferromagnetic"}, "notes_on_the_results": {"notes": ["Spin–orbit coupling is added to the collinear state by second variation. In r²SCAN the spin moments within atomic spheres are Fe1 2.44, Fe2 3.03, Ir 0.37, Ge −0.03 μB.", "The crystal and its order are cubic, so to second order in the coupling no direction is favoured. The fourth-order constant that is left isn't calculated. In a metal it is usually some hundredths of a MJ/m³, but can be much more where an atom has a large orbital moment."]}, "run_times": {"this_property": ["r²SCAN single point with force-theorem magnetic anisotropy (4 atoms, 9×9×9 k-mesh, spin-polarised): 41 s on 4 vCPUs (Intel Xeon)."]}}